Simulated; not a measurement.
{"formula": "C16H8F4I2N4", "space_group": "P-1", "property": "electric field gradients and quadrupole couplings", "method": {"name": "r²SCAN+rVV10", "program": "dft", "known_error": "In our tests on 74 crystals, 83 quadrupole couplings of various elements lay typically 10% from the measured ones, and within 25% four times in five, though small ones can be far off."}, "notes": ["The gradients are for atoms at rest. Vzz is the tensor's principal value of largest size. A coupling is the size of eQVzz/h, for the isotope's tabulated quadrupole moment Q (Stone, IAEA, INDC(NDS)-0833, 2021). A site's number counts its element's sites in the structure's order.", "Spin–orbit coupling is left out, which can move the gradients at and beside I. In our tests it moved some heavy elements' by next to nothing, and Bi's in Bi₂Se₃ by over half.", "Our tests had no ²H, and no ¹⁴N in a molecule. Where water or a CH₃, NH₃ or NH₄ group turns, a measured coupling is an average, and can be far smaller."], "caution": "Some of these results are doubtful; see the notes after them.", "values": {"sites": {"C1": {"Vzz_1e21_V_per_m2": 3.2, "asymmetry": 0.09}, "C2": {"Vzz_1e21_V_per_m2": 4.12, "asymmetry": 0.55}, "C3": {"Vzz_1e21_V_per_m2": -2.85, "asymmetry": 0.84}, "C4": {"Vzz_1e21_V_per_m2": -1.38, "asymmetry": 0.06}, "C5": {"Vzz_1e21_V_per_m2": 2.92, "asymmetry": 0.64}, "C6": {"Vzz_1e21_V_per_m2": 4.0, "asymmetry": 0.57}, "C7": {"Vzz_1e21_V_per_m2": 3.29, "asymmetry": 0.19}, "C8": {"Vzz_1e21_V_per_m2": 2.97, "asymmetry": 0.7}, "H1": {"Vzz_1e21_V_per_m2": 2.83, "asymmetry": 0.07, "isotope": "2H", "quadrupole_coupling_size_MHz": 0.196, "highest_NQR_line_MHz": 0.15}, "H2": {"Vzz_1e21_V_per_m2": 2.83, "asymmetry": 0.05, "isotope": "2H", "quadrupole_coupling_size_MHz": 0.196, "highest_NQR_line_MHz": 0.149}, "H3": {"Vzz_1e21_V_per_m2": 2.8, "asymmetry": 0.07, "isotope": "2H", "quadrupole_coupling_size_MHz": 0.193, "highest_NQR_line_MHz": 0.148}, "H4": {"Vzz_1e21_V_per_m2": 2.87, "asymmetry": 0.03, "isotope": "2H", "quadrupole_coupling_size_MHz": 0.198, "highest_NQR_line_MHz": 0.15}, "N1": {"Vzz_1e21_V_per_m2": -11.2, "asymmetry": 0.41, "isotope": "14N", "quadrupole_coupling_size_MHz": 5.53, "highest_NQR_line_MHz": 4.71}, "N2": {"Vzz_1e21_V_per_m2": -8.72, "asymmetry": 0.32, "isotope": "14N", "quadrupole_coupling_size_MHz": 4.31, "highest_NQR_line_MHz": 3.58}, "I": {"Vzz_1e21_V_per_m2": 133, "asymmetry": 0.07, "Vzz_axis": "towards a neighbouring C", "isotope": "127I", "quadrupole_coupling_size_MHz": 2205, "highest_NQR_line_MHz": 661}, "F1": {"Vzz_1e21_V_per_m2": 28.2, "asymmetry": 0.15}, "F2": {"Vzz_1e21_V_per_m2": 28.4, "asymmetry": 0.14}}}, "structure": {"cell": {"a": 6.216, "b": 8.008, "c": 8.88, "alpha": 84.27, "beta": 71.47, "gamma": 80.02}, "sites": [["C", "2i", 0.0181, 0.2102, 0.2259], ["C", "2i", 0.0991, 0.5933, 0.3658], ["C", "2i", 0.1114, 0.3254, 0.1042], ["C", "2i", 0.1368, 0.3723, 0.5656], ["C", "2i", 0.168, 0.0865, 0.2779], ["C", "2i", 0.2337, 0.4683, 0.4296], ["C", "2i", 0.3496, 0.3119, 0.0391], ["C", "2i", 0.4837, 0.184, 0.0995], ["H", "2i", 0.1038, -0.0072, 0.3712], ["H", "2i", 0.1662, 0.7815, 0.7218], ["H", "2i", 0.3304, 0.8316, 0.9479], ["H", "2i", 0.425, 0.3982, 0.9431], ["N", "2i", 0.0464, 0.5524, 0.9474], ["N", "2i", 0.3956, 0.0734, 0.2169], ["I", "2i", 0.3379, 0.1789, 0.6617], ["F", "2i", 0.2016, 0.68, 0.2324], ["F", "2i", 0.4599, 0.4393, 0.3552]], "relaxed_in": "r²SCAN+rVV10", "starting_structure": "a measured one from the Crystallography Open Database"}, "ground_state": {"method": "r²SCAN+rVV10", "program": "dft", "energy_above_hull_meV_per_atom": 399, "magnetic_order": "none"}, "notes_on_the_results": {"notes": ["By Löwdin's projections, I's p orbital along the axis of Vzz holds 0.98 electrons, and the two across it 1.93 each on average. These counts move charge from anions to cations, so they compare only between sites with like neighbours, and to about 0.03 electron. In our tests such counts followed large changes of a gradient, but not always those of about 10%.", "Where the asymmetry is near 1, Vzz's sign and axis say little.", "The remaining notes are on the crystal's structure and ground state.", "Its volume ends 10% smaller than in the measured structure from which it began. The calculation leaves out thermal and zero-point expansion.", "In our tests on crystals of molecules, so narrow a gap in r²SCAN+rVV10 was typically 25 to 40% narrower than HSE06's, which may itself be too narrow."]}, "run_times": {"this_property": ["r²SCAN+rVV10 single point with electric field gradients (34 atoms, 96 k-points): 9 s on 16 vCPUs (AMD EPYC).", "r²SCAN+rVV10 single point (34 atoms, 96 k-points): 13 s on 16 vCPUs (AMD EPYC).", "Together these used 5.9 vCPU-minutes."]}}